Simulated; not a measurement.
{"formula": "La2O2Te", "space_group": "I4/mmm", "property": "relaxed structure and ground state", "method": {"name": "LAK", "program": "VASP 6.6.1", "in_general": "The crystal is relaxed with density functional theory in VASP, a plane-wave PAW code, using LAK, a meta-GGA functional, with spin. DFT starts from a learned potential's guess (PET-MAD or PET-OMat) where that lies near the starting structure, and from the starting structure too where the guess goes far. A few collinear magnetic orders are tried wherever a moment survives, and the relaxation keeps the starting symmetry unless such an order lowers it. All this is at 0 K, for perfectly ordered crystals, without zero-point energy, spin–orbit coupling, a Hubbard U or long-range dispersion forces. VASP gives the energies, forces and stresses, and our own optimiser moves the atoms and the cell, with the stress corrected for the finite cutoff.", "caveats": ["Spin–orbit coupling, which is left out, may narrow this gap. In our tests on 257 tellurides, pooled over methods from PBE and r²SCAN to hybrids and G₀W₀, it took 0.2 eV off the gap in the median, and up to 0.6."]}, "values": {"volume_Å3_per_atom": 23.35, "density_g_per_cm3": 6.22, "formation_energy_eV_per_atom": -3.244, "band_gap_eV": 2.44, "least_direct_gap_eV": 2.65, "magnetic_order": "none"}, "structure": {"cell": {"a": 4.18, "c": 13.363}, "sites": [["La", "4e", 0, 0, 0.3399], ["O", "4d", 0, 0.5, 0.25], ["Te", "2a", 0, 0, 0]], "relaxed_in": "LAK", "starting_structure": "a measured one from the Crystallography Open Database", "before_relaxation": {"space_group": "I4/mmm", "cell": {"a": 4.123, "c": 13.096}, "sites": [["La", "4e", 0, 0, 0.3417], ["O", "4d", 0, 0.5, 0.25], ["Te", "2a", 0, 0, 0]]}}, "measured": ["Measured at an unlisted temperature: a = 4.123 Å and c = 13.096 Å (Weber and Schleid, Zeitschrift für anorganische und allgemeine Chemie 625, 1833, 1999; COD 1522145). The relaxed volume is 4.9% larger. In the measured cell, the relaxed fractional coordinates put every atom within 0.03 Å of its measured place."], "notes_on_the_results": {"notes": ["Relaxed La₂O₂Te: space group I4/mmm, 5 atoms in the primitive cell, 23.35 Å³ per atom, 6.22 g/cm³", "Neighbours: La has 4 O at 2.41 Å and 4 Te at 3.65 Å [LaO₄Te₄ square antiprism]. O has 4 La at 2.41 Å. Te has 8 La at 3.65 Å. The shortest La–La distance is 3.81 Å.", "Formation energy: −3.244 eV per atom, from double hcp La (space group P6_3/mmc, antiferromagnetic in LAK, unlike the real metal), O₂ molecules and trigonal Te (space group P3_121).", "Magnetism: no moments survive from a start with parallel spins.", "Band gap (LAK): 2.44 eV, indirect, from a point near k = (0.33, 0, 0) to a point near k = (0.41, 0.41, 1). The least direct gap is 2.65 eV, at Γ. Spin–orbit coupling, which is left out, may narrow this gap. In our tests on 257 tellurides, pooled over methods from PBE and r²SCAN to hybrids and G₀W₀, it took 0.2 eV off the gap in the median, and up to 0.6. Here k is in the reciprocal axes of the conventional cell."]}, "run_times": {"this_calculation": ["VASP, LAK single point, 2 runs (5 atoms): 94 s (147 k-points) and 3.4 min (75 k-points, spin-polarised, light settings) on 4 vCPUs (AMD EPYC).", "The learned potential PET-OMat, finite-difference Hessian to precondition DFT's relaxation (5 atoms): 13 s on 4 vCPUs (Intel Xeon).", "VASP, LAK relaxation (5 atoms, 75 k-points, 4 steps): 3.9 min on 4 vCPUs (AMD EPYC).", "VASP, LAK single point with band energies (5 atoms, 72 k-points, bands at 88 k-points): 4.5 min on 4 vCPUs (AMD EPYC).", "Together these used 54 vCPU-minutes."]}}